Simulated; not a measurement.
{"formula": "Ba2In2Se5", "space_group": "Pbca", "property": "formation and cohesive energy", "units": {"formation energy": "eV per atom", "cohesive energy": "eV per atom"}, "notes": ["The measured volume is a single paper's, mostly at room temperature, and other papers' can differ from it by 1 or 2%.", "These energies are for 0 K, without zero-point motion, and without spin–orbit coupling unless their method names it.", "The starting structure is a measured one from the Crystallography Open Database, with 72 atoms in the primitive cell.", "A method without structure_from relaxed the crystal itself. Its time sums all of its runs on this crystal, with any search of magnetic orders. A method with structure_from starts from that ground state, whose runs its time leaves out, and so does one with relaxed_again_from, which then relaxes the crystal by its own method. Runs on elements and free atoms, which many crystals share, are mostly left out too. Machines differ, so like runs' times can differ severalfold. K-points are counted before symmetry."], "calculated": {"the local density approximation": [{"method": "LDA", "program": "our DFT code", "notes": ["Its PAW files were made for PBE, and in tests two programs' LDA formation energies typically differed by 0.01 eV per atom, and by 0.02 in oxides."], "values": {"formation energy": -1.27}, "volume_above_measured_percent": -5.5, "vCPU_hours": 1.8, "longest_run": "Our DFT code, LDA single point (72 atoms, 4 k-points, spin-polarised): 3.2 min on 16 vCPUs (Intel Xeon)"}], "GGAs": [{"method": "AM05", "program": "VASP 6.6.1", "values": {"formation energy": -1.257}, "volume_above_measured_percent": 1.1}, {"method": "BLYP", "program": "our DFT code", "values": {"formation energy": -1.321}, "volume_above_measured_percent": 14.3, "vCPU_hours": 1.9, "longest_run": "Our DFT code, BLYP single point with band energies (72 atoms, 4 k-points, bands at 48 k-points): 2.3 min on 16 vCPUs (AMD EPYC)"}, {"method": "PBE", "program": "VASP 6.6.1", "values": {"formation energy": -1.275}, "volume_above_measured_percent": 5.6}, {"method": "PBE", "program": "our DFT code", "values": {"formation energy": -1.276}, "volume_above_measured_percent": 5.6, "vCPU_hours": 1.4, "longest_run": "Our DFT code, PBE single point with band energies (72 atoms, 4 k-points, bands at 48 k-points): 2.8 min on 16 vCPUs (AMD EPYC)"}, {"method": "PBEsol", "program": "our DFT code", "values": {"formation energy": -1.262}, "volume_above_measured_percent": -1.7, "vCPU_hours": 2.4, "longest_run": "Our DFT code, PBEsol single point with band energies (72 atoms, 4 k-points, bands at 42 k-points): 5.0 min on 16 vCPUs (Intel Xeon)"}, {"method": "PBEsol", "program": "VASP 6.6.1", "values": {"formation energy": -1.261}, "volume_above_measured_percent": -1.6}, {"method": "revPBE", "program": "our DFT code", "values": {"formation energy": -1.242}, "volume_above_measured_percent": 10.4, "vCPU_hours": 2.6, "longest_run": "Our DFT code, revPBE single point (72 atoms, 3×3×3 k-mesh): 3.6 min on 16 vCPUs (Intel Xeon)"}, {"method": "RPBE", "program": "our DFT code", "values": {"formation energy": -1.235}, "volume_above_measured_percent": 12.1, "vCPU_hours": 2.6, "longest_run": "Our DFT code, RPBE single point with band energies (72 atoms, 4 k-points, bands at 48 k-points): 4.5 min on 16 vCPUs (Intel Xeon)"}], "GGAs with dispersion forces": [{"method": "BEEF-vdW", "program": "VASP 6.6.1", "values": {"formation energy": -1.308}, "volume_above_measured_percent": 7.6}, {"method": "optB86b-vdW", "program": "VASP 6.6.1", "values": {"formation energy": -1.298}, "volume_above_measured_percent": 0.2}, {"method": "optB88-vdW", "program": "VASP 6.6.1", "values": {"formation energy": -1.327}, "volume_above_measured_percent": 2.3}, {"method": "PBE+D3", "program": "our DFT code", "values": {"formation energy": -1.283}, "volume_above_measured_percent": -0.5, "vCPU_hours": 1.6, "longest_run": "Our DFT code, PBE+D3 single point with band energies (72 atoms, 4 k-points, bands at 42 k-points): 2.4 min on 16 vCPUs (AMD EPYC)"}, {"method": "rev-vdW-DF2", "program": "VASP 6.6.1", "values": {"formation energy": -1.29}, "volume_above_measured_percent": 0.7}, {"method": "revPBE+D3", "program": "our DFT code", "values": {"formation energy": -1.278}, "volume_above_measured_percent": -1.8, "vCPU_hours": 1.4, "longest_run": "Our DFT code, revPBE+D3 single point with band energies (72 atoms, 4 k-points, bands at 42 k-points): 2.5 min on 16 vCPUs (AMD EPYC)"}, {"method": "rVV10", "program": "VASP 6.6.1", "values": {"formation energy": -1.267}, "volume_above_measured_percent": 4.4}, {"method": "vdW-DF-cx", "program": "VASP 6.6.1", "values": {"formation energy": -1.285}, "volume_above_measured_percent": -1.6}, {"method": "vdW-DF2", "program": "VASP 6.6.1", "values": {"formation energy": -1.32}, "volume_above_measured_percent": 13.0}, {"method": "vdW-DF3-opt2", "program": "VASP 6.6.1", "values": {"formation energy": -1.285}, "volume_above_measured_percent": -0.1}], "meta-GGAs": [{"method": "LAK", "program": "VASP 6.6.1", "values": {"formation energy": -1.512}, "volume_above_measured_percent": 8.0}, {"method": "MS2", "program": "VASP 6.6.1", "values": {"formation energy": -1.344}, "volume_above_measured_percent": 2.1}, {"method": "revTPSS", "program": "VASP 6.6.1", "notes": ["In our tests this functional took one or more elements, which it isn't run on, to energies that seem too low by over 0.1 eV per atom. A compound could do the same."], "values": {"formation energy": -1.345}, "volume_above_measured_percent": 1.3}, {"method": "r²SCAN", "program": "our DFT code", "values": {"formation energy": -1.521, "cohesive energy": 3.91}, "volume_above_measured_percent": 3.3, "vCPU_hours": 1.8, "H100_GPU_hours": 0.0027, "longest_run": "Our DFT code, r²SCAN single point with band energies (72 atoms, 4 k-points, bands at 42 k-points): 5.5 min on 16 vCPUs (Intel Xeon)"}, {"method": "r²SCAN", "program": "VASP 6.6.1", "values": {"formation energy": -1.52, "cohesive energy": 3.91}, "volume_above_measured_percent": 3.3}, {"method": "r²SCAN+D3", "program": "our DFT code", "values": {"formation energy": -1.529}, "volume_above_measured_percent": 0.8, "vCPU_hours": 2.3, "longest_run": "Our DFT code, r²SCAN+D3 single point with band energies (72 atoms, 4 k-points, bands at 42 k-points): 4.4 min on 16 vCPUs (Intel Xeon)"}, {"method": "r²SCAN+D4", "program": "our DFT code", "values": {"formation energy": -1.522}, "volume_above_measured_percent": 1.7, "vCPU_hours": 2.6, "longest_run": "Our DFT code, r²SCAN+D4 single point with band energies (72 atoms, 4 k-points, bands at 5 k-points): 3.6 min on 16 vCPUs (Intel Xeon)"}, {"method": "r²SCAN+rVV10", "program": "our DFT code", "values": {"formation energy": -1.519, "cohesive energy": 4.1}, "volume_above_measured_percent": 0.5, "vCPU_hours": 1.7, "longest_run": "Our DFT code, r²SCAN+rVV10 relaxation (72 atoms, 4 k-points, 6 steps): 7.7 min on 4 vCPUs (AMD EPYC 7R43)"}, {"method": "SCAN", "program": "VASP 6.6.1", "values": {"formation energy": -1.47}, "volume_above_measured_percent": 2.8}], "hybrid functionals": [{"method": "B3LYP", "program": "our DFT code", "values": {"formation energy": -1.494}, "volume_above_measured_percent": 10.6, "vCPU_hours": 5.4, "H100_GPU_hours": 0.0027, "longest_run": "Our DFT code, r²SCAN single point with band energies (72 atoms, 4 k-points, bands at 48 k-points): 3.3 min on 16 vCPUs (AMD EPYC)"}, {"method": "HSE06", "program": "our DFT code", "values": {"formation energy": -1.449}, "volume_above_measured_percent": 3.7, "vCPU_hours": 3.3, "H100_GPU_hours": 0.0027, "longest_run": "Our DFT code, r²SCAN single point (72 atoms, 4 k-points, spin-polarised): 2.2 min on 4 vCPUs (AMD EPYC 9R45)"}, {"method": "HSE06+D3", "program": "our DFT code", "values": {"formation energy": -1.498}, "volume_above_measured_percent": -4.0, "vCPU_hours": 5.5, "longest_run": "Our DFT code, r²SCAN+rVV10 relaxation (72 atoms, 4 k-points, 6 steps): 7.7 min on 4 vCPUs (AMD EPYC 7R43)"}, {"method": "HSEsol", "program": "our DFT code", "values": {"formation energy": -1.459}, "volume_above_measured_percent": -1.2, "vCPU_hours": 31, "H100_GPU_hours": 0.0038, "longest_run": "Our DFT code, HSEsol single point (72 atoms, 2 k-points): 33 min on 32 vCPUs (AMD EPYC)"}, {"method": "PBE0", "program": "our DFT code", "values": {"formation energy": -1.476}, "volume_above_measured_percent": 3.4, "vCPU_hours": 4.3, "H100_GPU_hours": 0.0027, "longest_run": "Our DFT code, r²SCAN single point with band energies (72 atoms, 4 k-points, bands at 42 k-points): 3.9 min on 16 vCPUs (AMD EPYC)"}, {"method": "r²SCAN0", "program": "our DFT code", "values": {"formation energy": -1.632}, "volume_above_measured_percent": 2.3, "vCPU_hours": 5.3, "H100_GPU_hours": 0.0027, "longest_run": "Our DFT code, r²SCAN single point with band energies (72 atoms, 4 k-points, bands at 42 k-points): 3.8 min on 16 vCPUs (Intel Xeon)"}, {"method": "r²SCANh", "program": "our DFT code", "values": {"formation energy": -1.568}, "volume_above_measured_percent": 2.9, "vCPU_hours": 4.7, "H100_GPU_hours": 0.0027, "longest_run": "Our DFT code, r²SCAN single point with band energies (72 atoms, 4 k-points, bands at 42 k-points): 2.9 min on 16 vCPUs (Intel Xeon)"}]}, "without_a_value": [{"methods": ["HSE06 in VASP"], "why": "It gave no result. The cell is over our size limit for HSE06 in VASP, which counts its volume, electrons and k-points."}, {"methods": ["r²SCAN in ABINIT"], "why": "It gave no result. The electrons did not reach self-consistency."}, {"methods": ["r²SCAN-L in VASP"], "why": "Our set-up doesn't run it."}, {"methods": ["OFR2 in VASP"], "why": "Our set-up doesn't run it."}], "notes_on_the_results": {"notes_on_several_methods": [{"methods": ["PBE+D3", "revPBE+D3", "rVV10", "r²SCAN+D3", "r²SCAN+D4", "HSE06+D3"], "note": "Its formation energy is from bcc Ba (space group Im-3m), fcc In (space group Fm-3m, not its usual form) and trigonal Se (space group P3_121)."}]}}